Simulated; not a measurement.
{"material": "amorphous SiO₂/largely crystalline HfO₂ with an oxide layer of 75% Lu and 25% V", "family": "dipole layers between amorphous silica and largely crystalline hafnia", "design": {"dopant": "Lu", "codopant": "V", "share": 25}, "added_cations_1e14_per_cm2": {"Lu": 5.44, "V": 1.81}, "method": "Learned potentials made this structure. NEP89 quenched the two films, and PET-MAD relaxed them, and then, with every mass set to 25 u, melted the middle of the stack at 5000 K, held it at 3200 K for 4.5 ps, cooled it to 1400 K in 9 ps and then to 100 K, and relaxed it. r²SCAN at 500 eV (PAW, Γ point, dipole correction) then relaxed it for up to 12 steps, towards 0.12 eV/Å. Atoms tagged 0 stayed where the potentials put them, and those tagged 2 moved as one body. The undoped stacks' and crystalline oxides' values were calculated beforehand in the DFT code, with the same PAW files. A threshold shift is the vacuum step of a blank, which is the same stack with a layer of HfO₂, less this stack's.", "check_against_measurements": "This method missed its check: for six elements, differences between mean shifts were 0.32 V off, where 0.25 was allowed and predicting no change gives 0.44. That supports a large change's direction, and not its size. The other quantities are unchecked. No measured shift was compared for Lu. No measured shift was compared for V.", "limits": "There is no silicon channel, gate metal or fixed charge, and the layer was put at the interface by hand. The potentials have no explicit long-range electrostatics. PET-MAD's energies favour large dipoles more than r²SCAN's do, so it probably exaggerates differences between layers. The slab's free faces can set its gap. The melt's height is fixed by an assumed volume for each oxide, which the added thickness mostly repeats.", "note": "This is one small glass. Its step scatters from glass to glass by 0.6 to 1.2 V, depending on the layer, so only the mean of many is a prediction. A state's shares are as the DFT code divides it among the atoms, and another division would give other shares.", "zero_of_the_shifts": "The blank only adds HfO₂ to HfO₂, which should shift nothing, yet its vacuum step lies 0.26 ± 0.05 V from that of the stack with no layer, for an unknown cause. So the zero of these shifts is unsure by about that much, and those from the blank were mostly more negative than the measured ones. This layer's mean shift is negative from the blank and positive from the stack with no layer, so the calculation doesn't show which way it moves a threshold.", "threshold_shift_of_all_cells_V": {"mean": -0.107, "standard_error": 0.081, "cells": 127, "mean_from_the_stack_with_no_layer": 0.166}, "r2SCAN": {"vacuum_step_hafnia_less_silica_eV": -1.224, "slab_gap_eV": 2.139, "highest_filled_state_shares": {"O": 0.93, "Si": 0.03, "Hf": 0.02, "Lu": 0.03, "V": 0.0}, "lowest_empty_state_shares": {"O": 0.26, "Si": 0.0, "Hf": 0.02, "Lu": 0.01, "V": 0.71}, "threshold_shift_V": -0.601, "largest_force_left_eV_per_angstrom": 0.252, "dopants": {"Lu": {"effective_coordination_number": 4.86, "oxygen_bond_angstrom": 2.167, "share_of_its_oxygens_on_Si": 0.59, "share_of_its_oxygens_on_Hf": 0.3}, "V": {"effective_coordination_number": 3.68, "oxygen_bond_angstrom": 1.717, "share_of_its_oxygens_on_Si": 0.0, "share_of_its_oxygens_on_Hf": 0.43}}, "Si_O_Si_bridges": 40, "oxygens_on_one_Si": 15, "O_O_bonds": 0}, "structure_from_the_learned_potentials": {"cell_angstrom": [10.5, 10.5, 29.0], "elements": "O Si O O O O O O Si Si O O O Si O O O Si O O Si O O O Si Si O Si Si Si Si O O O O O O Si Si O Si O Si O O O O O Si Si O O O Si O O O Si O O Si O Si O O Si Si O O O O O Hf O O O Hf O O O O O O O O O Hf O Hf O O O O O O O Hf O O O O O Hf O Hf O O O Hf O Hf Hf Hf O O O Hf O Hf Hf O O O Hf Hf O Hf O Hf O O Hf O O O Hf O Hf Hf Hf O Hf O O Lu O O Lu O Lu Lu O O O O O Lu O V Lu O O V O O O", "tags": "1100001100011111010100011011000110001000100101011100010010010101011010002121112222112222121221221112211112122222121211112112212221221111121221111111111111111111111111", "positions_angstrom": [[8.788, 4.508, 12.593], [0.703, 1.228, 9.211], [7.84, 9.416, 5.611], [8.157, 5.403, 7.4], [1.144, 0.239, 5.858], [3.814, 4.537, 5.598], [4.233, 10.434, 9.382], [6.67, 0.931, 9.72], [5.002, 1.686, 6.133], [2.759, 5.348, 6.561], [5.724, 2.92, 5.388], [6.928, 2.984, 14.094], [3.612, 10.249, 11.991], [3.85, 9.443, 10.646], [4.543, 4.223, 13.482], [1.451, 4.583, 17.835], [7.448, 3.324, 8.909], [9.68, 5.207, 11.425], [1.737, 1.59, 7.98], [2.462, 8.552, 10.429], [8.158, 5.497, 5.773], [0.932, 2.723, 5.66], [3.029, 6.828, 5.98], [9.205, 5.05, 9.851], [10.486, 7.757, 13.128], [9.995, 9.21, 8.663], [10.2, 8.632, 10.136], [0.99, 3.016, 11.48], [6.322, 9.556, 6.177], [4.019, 7.942, 6.595], [8.679, 4.283, 8.451], [5.181, 5.741, 10.006], [9.137, 8.092, 14.051], [1.177, 5.092, 6.46], [6.14, 9.698, 7.795], [0.122, 8.522, 5.615], [0.708, 4.619, 11.543], [4.744, 5.787, 8.457], [5.435, 4.437, 5.842], [9.903, 0.354, 8.713], [5.172, 6.866, 11.368], [5.652, 0.36, 5.517], [0.051, 3.935, 6.238], [2.611, 2.799, 11.581], [9.838, 3.474, 7.632], [5.844, 3.029, 11.083], [8.956, 8.503, 7.651], [1.286, 0.289, 10.431], [1.052, 9.226, 10.859], [7.116, 2.403, 10.274], [4.578, 7.365, 8.032], [5.369, 8.294, 5.763], [9.338, 4.465, 5.284], [8.196, 9.356, 14.782], [8.583, 6.984, 5.373], [2.973, 9.179, 6.504], [0.435, 2.6, 10.002], [1.333, 9.26, 6.462], [5.412, 1.902, 7.679], [2.637, 2.394, 16.344], [9.041, 8.372, 6.029], [6.453, 6.555, 12.242], [1.845, 1.586, 6.36], [6.911, 5.924, 15.571], [5.596, 4.886, 7.404], [5.395, 2.907, 13.836], [5.58, 0.5, 8.65], [3.397, 1.702, 5.951], [9.727, 6.757, 12.018], [3.217, 5.222, 8.144], [0.969, 8.95, 8.018], [6.674, 5.241, 5.143], [6.548, 7.734, 23.43], [1.427, 2.513, 19.629], [0.004, 5.996, 23.804], [9.384, 5.908, 20.15], [8.23, 9.559, 18.301], [9.419, 2.523, 20.215], [2.446, 9.492, 23.851], [5.251, 9.484, 23.8], [2.765, 4.237, 22.027], [0.045, 4.248, 21.84], [4.21, 9.432, 20.16], [4.173, 2.518, 20.162], [2.447, 5.986, 23.845], [8.02, 0.738, 22.039], [6.546, 0.735, 23.427], [7.692, 9.488, 23.857], [0.252, 4.268, 19.709], [0.051, 0.739, 21.844], [1.486, 0.61, 17.791], [10.497, 2.499, 23.794], [2.77, 0.737, 22.036], [1.166, 7.036, 13.87], [5.301, 7.729, 21.842], [8.023, 7.742, 22.046], [8.139, 5.939, 18.468], [9.805, 5.375, 15.814], [6.675, 2.474, 20.067], [5.294, 4.234, 21.834], [2.44, 2.491, 23.846], [1.564, 0.411, 14.922], [5.564, 0.687, 19.698], [1.409, 9.544, 19.894], [3.049, 2.499, 18.425], [0.053, 7.753, 21.851], [1.691, 4.575, 15.124], [8.017, 4.243, 22.034], [3.885, 5.986, 22.317], [7.688, 2.488, 23.845], [9.135, 5.992, 22.33], [1.297, 4.24, 23.424], [2.866, 6.057, 18.542], [5.3, 0.73, 21.839], [9.34, 7.676, 18.327], [5.25, 5.98, 23.796], [5.571, 7.748, 19.699], [9.416, 9.527, 20.132], [0.295, 7.76, 19.701], [5.833, 7.399, 16.082], [5.246, 2.487, 23.793], [8.565, 9.488, 16.346], [9.402, 0.833, 18.279], [1.303, 7.742, 23.434], [1.297, 0.741, 23.428], [4.288, 7.63, 18.102], [3.886, 9.487, 22.322], [7.693, 5.985, 23.855], [9.13, 2.492, 22.32], [4.156, 6.013, 20.162], [0.002, 9.5, 23.815], [3.881, 2.488, 22.316], [4.116, 0.794, 18.255], [6.922, 4.178, 18.19], [6.712, 9.433, 19.773], [8.074, 2.478, 18.63], [10.478, 2.579, 15.966], [6.543, 4.236, 23.422], [0.259, 0.711, 19.728], [9.139, 9.492, 22.334], [2.771, 7.74, 22.039], [5.538, 4.24, 19.72], [4.053, 4.267, 18.25], [9.404, 4.176, 18.2], [7.857, 6.13, 13.703], [1.675, 7.649, 18.152], [4.058, 6.929, 15.439], [2.949, 5.999, 14.033], [1.451, 5.942, 20.006], [8.751, 2.132, 13.217], [2.622, 1.111, 13.09], [5.05, 8.348, 10.784], [6.927, 0.822, 18.138], [6.714, 8.621, 14.783], [3.81, 6.263, 12.029], [0.458, 2.153, 12.734], [2.915, 9.422, 18.426], [0.621, 9.101, 12.415], [1.295, 1.404, 16.215], [4.194, 4.162, 11.369], [6.71, 6.012, 19.913], [6.857, 7.627, 17.915], [0.488, 4.351, 16.231], [4.448, 1.668, 13.972], [8.409, 0.194, 13.959], [8.344, 2.124, 11.237]]}, "structure_after_r2SCAN": {"cell_angstrom": [10.5, 10.5, 29.0], "elements": "O Si O O O O O O Si Si O O O Si O O O Si O O Si O O O Si Si O Si Si Si Si O O O O O O Si Si O Si O Si O O O O O Si Si O O O Si O O O Si O O Si O Si O O Si Si O O O O O Hf O O O Hf O O O O O O O O O Hf O Hf O O O O O O O Hf O O O O O Hf O Hf O O O Hf O Hf Hf Hf O O O Hf O Hf Hf O O O Hf Hf O Hf O Hf O O Hf O O O Hf O Hf Hf Hf O Hf O O Lu O O Lu O Lu Lu O O O O O Lu O V Lu O O V O O O", "tags": "1100001100011111010100011011000110001000100101011100010010010101011010002121112222112222121221221112211112122222121211112112212221221111121221111111111111111111111111", "positions_angstrom": [[8.952, 4.448, 12.469], [0.715, 1.21, 9.194], [7.84, 9.416, 5.611], [8.157, 5.403, 7.4], [1.144, 0.239, 5.858], [3.814, 4.537, 5.598], [4.274, 10.438, 9.403], [6.707, 0.927, 9.707], [5.002, 1.686, 6.133], [2.759, 5.348, 6.561], [5.724, 2.92, 5.388], [7.079, 3.031, 14.049], [3.646, 10.15, 11.996], [3.917, 9.396, 10.625], [4.644, 4.157, 13.417], [1.518, 4.729, 17.095], [7.448, 3.324, 8.909], [9.842, 5.177, 11.33], [1.737, 1.59, 7.98], [2.536, 8.514, 10.348], [8.158, 5.497, 5.773], [0.932, 2.723, 5.66], [3.029, 6.828, 5.98], [9.282, 5.058, 9.796], [10.611, 7.75, 13.051], [9.995, 9.21, 8.663], [10.244, 8.621, 10.122], [1.135, 3.007, 11.384], [6.322, 9.556, 6.177], [4.019, 7.942, 6.595], [8.679, 4.283, 8.451], [5.268, 5.73, 9.977], [9.178, 8.066, 13.837], [1.177, 5.092, 6.46], [6.14, 9.698, 7.795], [0.122, 8.522, 5.615], [0.882, 4.617, 11.427], [4.744, 5.787, 8.457], [5.435, 4.437, 5.842], [9.903, 0.354, 8.713], [5.295, 6.841, 11.342], [5.652, 0.36, 5.517], [0.051, 3.935, 6.238], [2.753, 2.756, 11.45], [9.838, 3.474, 7.632], [5.98, 2.976, 11.18], [8.956, 8.503, 7.651], [1.352, 0.264, 10.373], [1.133, 9.203, 10.79], [7.209, 2.372, 10.267], [4.578, 7.365, 8.032], [5.369, 8.294, 5.763], [9.338, 4.465, 5.284], [8.174, 9.362, 14.354], [8.583, 6.984, 5.373], [2.973, 9.179, 6.504], [0.495, 2.601, 9.955], [1.333, 9.26, 6.462], [5.412, 1.902, 7.679], [2.47, 2.378, 15.728], [9.041, 8.372, 6.029], [6.568, 6.48, 12.212], [1.845, 1.586, 6.36], [7.187, 6.09, 15.687], [5.596, 4.886, 7.404], [5.566, 2.863, 13.696], [5.604, 0.505, 8.647], [3.397, 1.702, 5.951], [9.92, 6.698, 11.956], [3.217, 5.222, 8.144], [0.969, 8.95, 8.018], [6.674, 5.241, 5.143], [6.685, 7.85, 22.815], [1.544, 2.664, 19.004], [0.141, 6.112, 23.188], [9.533, 6.015, 19.535], [8.321, 9.673, 17.794], [9.54, 2.641, 19.602], [2.583, 9.608, 23.236], [5.388, 9.599, 23.185], [2.902, 4.353, 21.412], [0.182, 4.364, 21.225], [4.332, 9.58, 19.586], [4.28, 2.611, 19.543], [2.584, 6.102, 23.229], [8.158, 0.854, 21.424], [6.684, 0.851, 22.812], [7.83, 9.604, 23.241], [0.368, 4.432, 19.089], [0.188, 0.855, 21.228], [1.607, 0.69, 17.352], [10.634, 2.615, 23.179], [2.908, 0.853, 21.42], [1.289, 7.106, 13.879], [5.438, 7.845, 21.226], [8.16, 7.858, 21.43], [8.201, 6.044, 17.637], [9.754, 5.453, 15.216], [6.794, 2.59, 19.488], [5.431, 4.35, 21.219], [2.578, 2.607, 23.23], [1.395, 0.28, 14.613], [5.677, 0.833, 19.107], [1.512, 9.614, 19.359], [3.146, 2.583, 17.804], [0.19, 7.869, 21.236], [1.529, 4.406, 14.452], [8.154, 4.359, 21.418], [4.022, 6.102, 21.702], [7.825, 2.604, 23.23], [9.272, 6.108, 21.714], [1.434, 4.356, 22.808], [3.057, 6.2, 17.754], [5.437, 0.846, 21.224], [9.454, 7.742, 17.695], [5.387, 6.095, 23.18], [5.721, 7.919, 19.156], [9.539, 9.636, 19.525], [0.424, 7.811, 19.065], [5.818, 7.48, 15.801], [5.383, 2.603, 23.177], [8.626, 9.668, 15.849], [9.571, 0.955, 17.651], [1.44, 7.858, 22.818], [1.434, 0.857, 22.813], [4.462, 7.909, 17.521], [4.023, 9.603, 21.707], [7.83, 6.101, 23.239], [9.268, 2.608, 21.705], [4.29, 6.16, 19.474], [0.14, 9.616, 23.199], [4.018, 2.604, 21.7], [4.247, 0.915, 17.615], [7.021, 4.201, 17.585], [6.843, 9.608, 19.32], [8.197, 2.576, 18.037], [10.3, 2.602, 15.445], [6.68, 4.352, 22.807], [0.384, 0.817, 19.149], [9.276, 9.608, 21.719], [2.908, 7.856, 21.423], [5.65, 4.351, 19.086], [4.152, 4.322, 17.624], [9.528, 4.288, 17.539], [8.074, 6.021, 13.649], [1.826, 7.789, 17.513], [4.062, 6.461, 15.553], [2.964, 5.874, 13.901], [1.619, 6.031, 19.282], [8.911, 2.128, 13.125], [2.754, 1.133, 13.034], [5.148, 8.324, 10.762], [7.06, 0.92, 17.585], [6.691, 8.599, 14.412], [3.924, 6.256, 12.002], [0.616, 2.147, 12.637], [3.016, 9.563, 17.899], [0.742, 9.08, 12.348], [1.118, 1.382, 15.799], [4.323, 4.132, 11.304], [6.825, 6.139, 19.144], [6.953, 7.988, 17.4], [0.402, 4.349, 15.672], [4.666, 1.59, 13.853], [8.352, 0.123, 13.421], [8.508, 2.125, 11.121]]}, "run_times": ["melt and quench of 2 cells with the learned potential PET-MAD, 64 runs (166 atoms): 2,154 to 5,784 s each on 4 vCPUs (AMD EPYC, Intel Xeon).", "r²SCAN relaxation, 128 runs (166 atoms): 105 to 1,331 s each on 16 vCPUs (AMD EPYC, Intel Xeon).", "HSE06 single point, 4 runs (166 atoms): 448 to 877 s each on 16 vCPUs (AMD EPYC, Intel Xeon)."]}